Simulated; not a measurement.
{"formula": "Ba6Al4(B6O13)(B6O14)(BO3)2", "space_group": "P-1", "property": "relaxed structure and ground state", "method": {"name": "PBE", "program": "dft", "in_general": "The crystal is relaxed with density functional theory in a plane-wave PAW code, using PBE, a GGA functional, with spin. DFT starts from a learned potential's guess (PET-MAD or PET-OMat) where that lies near the starting structure, and from the starting structure too where the guess goes far. A few collinear magnetic orders are tried wherever a moment survives, and the relaxation keeps the starting symmetry unless such an order lowers it. All this is at 0 K, for perfectly ordered crystals, without zero-point energy, spin–orbit coupling, a Hubbard U or long-range dispersion forces."}, "structure": {"cell": {"a": 7.102, "b": 14.092, "c": 14.86, "alpha": 86.84, "beta": 89.01, "gamma": 84.03}, "sites": [["Ba", "2i", 0.0458, 0.143, 0.2434], ["Ba", "2i", 0.055, 0.6372, 0.2422], ["Ba", "2i", 0.2072, 0.9024, 0.4538], ["Ba", "2i", 0.2134, 0.4071, 0.4527], ["Ba", "2i", 0.4239, 0.8857, 0.1758], ["Ba", "2i", 0.4328, 0.3906, 0.1721], ["Al", "2i", 0.0522, 0.5918, 0.9659], ["Al", "2i", 0.0631, 0.1796, 0.9576], ["Al", "2i", 0.2827, 0.6412, 0.627], ["Al", "2i", 0.2892, 0.1391, 0.6281], ["B", "2i", -0.0009, 0.6092, 0.7699], ["B", "2i", 0.0104, 0.1151, 0.774], ["B", "2i", 0.1597, 0.6686, 0.4449], ["B", "2i", 0.1622, 0.1662, 0.4468], ["B", "2i", 0.2285, 0.3683, 0.9332], ["B", "2i", 0.2536, 0.8619, 0.925], ["B", "2i", 0.4137, 0.4455, 0.6488], ["B", "2i", 0.4199, 0.1187, 0.0347], ["B", "2i", 0.4272, 0.6236, 0.0352], ["B", "2i", 0.4269, 0.9439, 0.6496], ["B", "2i", 0.433, 0.7228, 0.3392], ["B", "2i", 0.4314, 0.2259, 0.3391], ["B", "2i", 0.4728, 0.3736, 0.8035], ["B", "2i", 0.4989, 0.1268, 0.1989], ["O", "2i", 0.0439, 0.367, 0.1412], ["O", "2i", 0.046, 0.8445, 0.1431], ["O", "2i", 0.0702, 0.8563, 0.9474], ["O", "2i", 0.0702, 0.5924, 0.4248], ["O", "2i", 0.0789, 0.0898, 0.4215], ["O", "2i", 0.0799, 0.3036, 0.9646], ["O", "2i", 0.0956, 0.9484, 0.2609], ["O", "2i", 0.1095, 0.4492, 0.2715], ["O", "2i", 0.1136, 0.4606, 0.9497], ["O", "2i", 0.1436, 0.655, 0.726], ["O", "2i", 0.1668, 0.1503, 0.7316], ["O", "2i", 0.1623, 0.1922, 0.5358], ["O", "2i", 0.1744, 0.6994, 0.5314], ["O", "2i", 0.2314, 0.7255, 0.3734], ["O", "2i", 0.2371, 0.2279, 0.3806], ["O", "2i", 0.2902, 0.6236, 0.9724], ["O", "2i", 0.2958, 0.1194, 0.9661], ["O", "2i", 0.2891, 0.3527, 0.841], ["O", "2i", 0.3084, 0.8588, 0.8359], ["O", "2i", 0.3439, 0.5215, 0.5937], ["O", "2i", 0.3534, 0.0195, 0.5956], ["O", "2i", 0.3736, 0.1038, 0.1242], ["O", "2i", 0.3957, 0.5989, 0.1256], ["O", "2i", 0.3906, 0.8713, 0.9902], ["O", "2i", 0.3956, 0.3542, 0.9942], ["O", "2i", 0.4084, 0.21, 0.241], ["O", "2i", 0.4255, 0.7071, 0.2412], ["O", "2i", 0.4407, 0.8536, 0.6171], ["O", "2i", 0.4462, 0.3567, 0.613], ["O", "2i", 0.4491, 0.4586, 0.7382], ["O", "2i", 0.4856, 0.9576, 0.7364], ["O", "2i", 0.4946, 0.8159, 0.3537], ["O", "2i", 0.5009, 0.6819, 0.651]], "relaxed_in": "PBE", "starting_structure": "a measured one from the Crystallography Open Database", "before_relaxation": {"space_group": "P-1", "cell": {"a": 7.007, "b": 13.88, "c": 14.702, "alpha": 86.48, "beta": 88.99, "gamma": 83.46}, "sites": [["Ba", "2i", 0.0414, 0.1458, 0.2423], ["Ba", "2i", 0.0496, 0.6409, 0.242], ["Ba", "2i", 0.2122, 0.9055, 0.4539], ["Ba", "2i", 0.2159, 0.408, 0.4531], ["Ba", "2i", 0.428, 0.8879, 0.175], ["Ba", "2i", 0.4365, 0.3904, 0.172], ["Al", "2i", 0.0504, 0.5927, 0.965], ["Al", "2i", 0.0606, 0.1786, 0.9574], ["Al", "2i", 0.2824, 0.6418, 0.6267], ["Al", "2i", 0.2862, 0.1408, 0.6279], ["B", "2i", 0.0008, 0.6096, 0.7693], ["B", "2i", 0.009, 0.1146, 0.7731], ["B", "2i", 0.1579, 0.671, 0.4459], ["B", "2i", 0.1603, 0.1692, 0.4467], ["B", "2i", 0.2328, 0.3674, 0.932], ["B", "2i", 0.2532, 0.8631, 0.9257], ["B", "2i", 0.4165, 0.4451, 0.6478], ["B", "2i", 0.4184, 0.1189, 0.0344], ["B", "2i", 0.4239, 0.6253, 0.0346], ["B", "2i", 0.4251, 0.9444, 0.6487], ["B", "2i", 0.4297, 0.7249, 0.3384], ["B", "2i", 0.431, 0.2268, 0.3397], ["B", "2i", 0.4791, 0.3731, 0.8033], ["B", "2i", 0.4978, 0.1275, 0.1992], ["O", "2i", 0.0455, 0.3628, 0.1416], ["O", "2i", 0.0495, 0.8474, 0.1429], ["O", "2i", 0.0704, 0.8541, 0.9475], ["O", "2i", 0.0718, 0.5944, 0.4251], ["O", "2i", 0.0781, 0.0927, 0.4229], ["O", "2i", 0.0804, 0.3062, 0.963], ["O", "2i", 0.0959, 0.9496, 0.2626], ["O", "2i", 0.1057, 0.45, 0.2699], ["O", "2i", 0.1167, 0.4602, 0.9514], ["O", "2i", 0.1481, 0.6542, 0.7271], ["O", "2i", 0.1618, 0.1524, 0.731], ["O", "2i", 0.1637, 0.197, 0.5353], ["O", "2i", 0.1713, 0.7014, 0.5326], ["O", "2i", 0.2299, 0.7291, 0.3744], ["O", "2i", 0.2335, 0.2306, 0.3796], ["O", "2i", 0.2888, 0.6241, 0.9712], ["O", "2i", 0.2939, 0.117, 0.9666], ["O", "2i", 0.2939, 0.3541, 0.84], ["O", "2i", 0.3095, 0.8564, 0.8363], ["O", "2i", 0.3438, 0.5227, 0.5926], ["O", "2i", 0.3489, 0.0215, 0.5949], ["O", "2i", 0.373, 0.1035, 0.1245], ["O", "2i", 0.3898, 0.5997, 0.1251], ["O", "2i", 0.3916, 0.869, 0.9908], ["O", "2i", 0.3989, 0.3515, 0.9935], ["O", "2i", 0.407, 0.2103, 0.2415], ["O", "2i", 0.4196, 0.7079, 0.2417], ["O", "2i", 0.4431, 0.8547, 0.616], ["O", "2i", 0.448, 0.356, 0.6131], ["O", "2i", 0.4587, 0.4586, 0.7366], ["O", "2i", 0.4843, 0.9577, 0.7363], ["O", "2i", 0.4966, 0.8169, 0.3523], ["O", "2i", 0.4998, 0.6813, 0.6508]]}}, "values": {"volume_Å3_per_atom": 12.95, "density_g_per_cm3": 3.62, "formation_energy_eV_per_atom": -2.745, "band_gap_eV": 4.54, "least_direct_gap_eV": 4.54, "magnetic_order": "none"}, "measured": ["The calculation began from the structure of COD 1560698 (Chen et al., Journal of Solid State Chemistry, 2016, doi:10.1016/j.jssc.2016.10.014)."], "notes_on_the_results": {"notes": ["Relaxed Ba₆Al₄(B₆O₁₃)(B₆O₁₄)(BO₃)₂: space group P-1, 114 atoms in the primitive cell, 12.95 Å³ per atom, 3.62 g/cm³", "Neighbours: Ba1 and Ba4 have 10 O at 2.69 to 3.49 Å [1 more O at 3.90 to 4.00 Å]. Ba2 has 9 O at 2.65 to 3.27 Å [1 more O at 3.52 Å]. Ba3 has 10 O (9 at 2.72 to 3.06 and 1 at 3.47 Å) [3 more O at 4.01 to 4.09 Å]. Ba5 has 9 O at 2.65 to 3.22 Å [1 more O at 3.76 Å]. Ba6 has 9 O (8 at 2.71 to 2.96 and 1 at 3.38 Å) [1 more O at 3.80 Å]. Al1 has 5 O at 1.79 to 1.99 Å. Al2, Al3 and Al4 have 4 O at 1.74 to 1.79 Å [AlO₄ tetrahedron, angles 103 to 117°]. B1, B2, B3, B4, B6, B7, B8, B9 and B10 have 3 O at 1.35 to 1.42 Å. B5, B11, B12, B13 and B14 have 4 O at 1.44 to 1.52 Å. O1, O20 and O21 have 1 B at 1.36 to 1.40 Å, 1 Al at 1.79 Å (B–O–Al 126 to 134°) and 2 Ba (1 at 2.86 to 3.01 and 1 at 3.43 to 3.47 Å). O2, O10, O12 and O13 have 1 B at 1.39 to 1.42 Å, 1 Al at 1.74 to 1.77 Å (B–O–Al 130 to 137°) and 2 Ba at 2.86 to 3.38 Å. O3, O16 and O17 have 1 B at 1.35 to 1.36 Å, 1 Al at 1.77 to 1.80 Å (B–O–Al 128 to 139°) and 1 Ba at 2.87 to 2.96 Å. O4, O5, O7 and O8 have 1 B at 1.35 to 1.36 Å and 3 Ba at 2.65 to 3.01 Å. O6 has 1 B at 1.52 Å, 2 Al at 1.77 and 1.99 Å and 1 Ba at 3.27 Å. O9 has 1 B at 1.49 Å and 2 Al at 1.88 Å. O11 has 1 B at 1.39 Å, 1 Al at 1.76 Å (B–O–Al 138°) and 2 Ba at 3.22 and 3.27 Å. O14, O15, O22, O23, O26 and O27 have 2 B at 1.38 to 1.51 Å (120 to 131° apart) and 2 Ba at 2.65 to 3.11 Å. O18, O19, O24, O25, O28, O29, O30 and O31 have 2 B at 1.37 to 1.50 Å (117 to 125° apart) and 1 Ba at 2.74 to 2.97 Å. O32 and O33 have 1 B at 1.45 to 1.46 Å, 1 Al at 1.75 to 1.76 Å (B–O–Al 136°) and 2 Ba at 2.73 to 2.80 Å. The shortest Al–Al distance is 2.89 Å, Ba–B 3.16 Å and Ba–Al 3.57 Å.", "Formation energy: −2.745 eV per atom, from bcc Ba (space group Im-3m), fcc Al (space group Fm-3m), α-rhombohedral B (space group R-3m) and O₂ molecules.", "Magnetism: no moments survive from a start with parallel spins.", "Band gap (PBE): 4.54 eV, direct, at Γ."]}, "run_times": {"this_calculation": ["The learned potential PET-MAD, first guess at the structure, which DFT may not use (114 atoms): 1.8 min on 4 vCPUs (AMD EPYC).", "PBE single point, 2 runs (114 atoms): 47 s (36 k-points) and 53 s (8 k-points, spin-polarised) on 16 vCPUs (AMD EPYC).", "PBE relaxation (114 atoms, 8 k-points, 10 steps): 48 s on 16 vCPUs (AMD EPYC).", "PBE single point with band energies, 2 runs (114 atoms, 8 k-points): 26 s (bands at 7 k-points) and 66 s (bands at 42 k-points) on 16 vCPUs (AMD EPYC).", "Together these used 71 vCPU-minutes."]}}